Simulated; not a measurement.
{"formula": "K5LaO4", "space_group": "Immm", "property": "refractive index and optical absorption", "method": {"name": "r²SCAN by independent particles, moved to HSE06's gap, without excitons, local fields, phonons or spin–orbit coupling", "program": "dft", "known_error": "In our tests on 54 crystals with direct gaps over 1.2 eV, it missed the refractive index measured below the gap by 3% on average, while Abbe numbers were about a quarter too high, and absorption near the edge was often only half the measured."}, "notes": ["r²SCAN misplaces the f levels of La, so the transitions from or to them are unreliable.", "The onsets share the error of HSE06's gap. In our tests on 150 semiconductors to which it gave 1 to 4 eV, HSE06 missed the measured gap by 0.3 eV on average, and was up to about 1 eV too narrow in ionic ones.", "The remaining notes are on the crystal's structure and ground state.", "The gap in r²SCAN is typically 20 to 30% too narrow, by our tests."], "caution": "The crystal's structure or ground state is in some doubt; see the notes after the results.", "structure": {"cell": {"a": 3.87, "b": 7.171, "c": 15.177}, "sites": [["K", "2a", 0, 0, 0], ["K", "8l", 0, 0.237, 0.3308], ["La", "2d", 0.5, 0, 0.5], ["O", "4h", 0, 0.2239, 0.5], ["O", "4j", 0.5, 0, 0.3336]], "relaxed_in": "r²SCAN", "starting_structure": "a calculated one from the Alexandria database"}, "values": {"refractive_index_at_long_wavelengths": 1.76, "electronic_permittivity": 3.11, "refractive_index_at_589_nm": 1.83, "refractive_index_at_589_nm_by_polarisation": {"along a": 1.84, "along b": 1.8, "along c": 1.84}, "birefringence_at_long_wavelengths": 0.03, "birefringence_at_589_nm": 0.038, "abbe_number": 14, "onset_of_direct_absorption_at_1_per_μm_eV": 3.17, "onset_above_band_gap_eV": 0.29, "onset_of_direct_absorption_at_10_per_μm_eV": 3.69, "direct_absorption_at_589_nm_per_μm": 0, "efficiency_of_an_ideal_solar_cell_0.5_μm_thick_by_direct_absorption_percent": 2.8}, "ground_state": {"method": "r²SCAN", "program": "dft", "energy_above_hull_meV_per_atom": 64, "magnetic_order": "none"}, "notes_on_the_results": {"notes": ["Every transition is moved up by 0.89 eV, which makes the least direct gap 3.08 eV, as in HSE06. The band gap in HSE06 is 2.88 eV, and without phonons nothing is absorbed between the two.", "The transition across r²SCAN's least direct gap, at Γ, is weak: its Kane energy 2|p|²/m is 0.11 eV, as a mean over polarisations (0.07 along a, 0.26 along b and 0.00 along c). That is summed over the 3 transitions within about 0.03 eV of the lowest. The first transition at that point whose mean Kane energy is 1 eV or more lies 0.09 eV higher.", "Some polarisation reaches 1 per μm at 3.16 eV, and at 3.44 eV all of them do, a spread of 0.28 eV. By axis, it is first reached at 3.16 eV along a, 3.44 eV along b and 3.16 eV along c.", "Up to 10 eV, the mean ε₂, smoothed by 0.1 eV, has peaks of 2.2 at 4.4 eV, 1.6 at 6.0 eV, 3.0 at 7.0 eV and 2.3 at 8.7 eV.", "Sunlight (AM1.5G) offers 2.6 mA/cm² above the band gap of 2.88 eV, of which a film 500 nm thick on a mirror, with no reflection at its front, absorbs 1.2 by direct transitions. With only the radiative loss of a perfect absorber with that gap, a film's efficiency would be 2.8%.", "The remaining notes are on the crystal's structure and ground state.", "The crystal's relaxation moved far from the starting structure.", "The crystal's relaxation began in space group C2/m with 10 atoms in the primitive cell, and ended within 0.03 Å of the higher symmetry of space group Immm."]}, "run_times": {"this_property": ["HSE06 single point with band energies (10 atoms, 48 k-points, bands at 3 k-points): 8 s on 16 vCPUs (AMD EPYC).", "r²SCAN single point with independent-particle optics (10 atoms, 80 k-points, 93 bands, k·p interpolation between the k-points): 45 s on 4 vCPUs (Intel Xeon).", "r²SCAN single point with independent-particle optics (10 atoms, 80 k-points, 1 k-point for the optics, 29 empty bands): 18 s on 4 vCPUs (Intel Xeon).", "Together these used 6.3 vCPU-minutes."]}}